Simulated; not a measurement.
{"formula": "Mg5In4Ga", "space_group": "P4/mmm", "property": "electric field gradients and quadrupole couplings", "method": {"name": "r²SCAN", "program": "dft", "known_error": "In our tests on 74 crystals, 83 quadrupole couplings of various elements lay typically 10% from the measured ones, and within 25% four times in five, though small ones can be far off."}, "notes": ["The gradients are for atoms at rest. Vzz is the tensor's principal value of largest size. A coupling is the size of eQVzz/h, for the isotope's tabulated quadrupole moment Q (Stone, IAEA, INDC(NDS)-0833, 2021). A site's number counts its element's sites in the structure's order.", "Spin–orbit coupling is left out, which can move the gradients at and beside In. In our tests it moved some heavy elements' by next to nothing, and Bi's in Bi₂Se₃ by over half."], "caution": "Some of these results are doubtful; see the notes after them.", "structure": {"cell": {"a": 3.199, "c": 21.371}, "sites": [["Mg", "1a", 0, 0, 0], ["Mg", "2g", 0, 0, 0.2055], ["Mg", "2g", 0, 0, 0.4134], ["In", "2h", 0.5, 0.5, 0.1028], ["In", "2h", 0.5, 0.5, 0.3086], ["Ga", "1d", 0.5, 0.5, 0.5]], "relaxed_in": "r²SCAN", "starting_structure": "a calculated one from the Alexandria database"}, "values": {"sites": {"Mg1": {"Vzz_1e21_V_per_m2": 0.1, "asymmetry": 0.0, "isotope": "25Mg", "quadrupole_coupling_size_MHz": 0.49, "highest_NQR_line_MHz": 0.147}, "Mg2": {"Vzz_1e21_V_per_m2": 0.14, "asymmetry": 0.0, "isotope": "25Mg", "quadrupole_coupling_size_MHz": 0.665, "highest_NQR_line_MHz": 0.2}, "Mg3": {"Vzz_1e21_V_per_m2": 0.14, "asymmetry": 0.0, "isotope": "25Mg", "quadrupole_coupling_size_MHz": 0.661, "highest_NQR_line_MHz": 0.198}, "In1": {"Vzz_1e21_V_per_m2": -4.13, "asymmetry": 0.0, "isotope": "115In", "quadrupole_coupling_size_MHz": 77.1, "highest_NQR_line_MHz": 12.9}, "In2": {"Vzz_1e21_V_per_m2": -3.3, "asymmetry": 0.0, "isotope": "115In", "quadrupole_coupling_size_MHz": 61.6, "highest_NQR_line_MHz": 10.3}, "Ga": {"Vzz_1e21_V_per_m2": -3.28, "asymmetry": 0.0, "Vzz_axis": "along c", "isotope": "69Ga", "quadrupole_coupling_size_MHz": 13.6, "highest_NQR_line_MHz": 6.79}}}, "ground_state": {"method": "r²SCAN", "program": "dft", "energy_above_hull_meV_per_atom": 10, "magnetic_order": "none"}, "notes_on_the_results": {"notes": ["At Ga, a coarser mesh of k-points changes the gradient by 13%.", "By Löwdin's projections, Ga's p orbital along the axis of Vzz holds 1.13 electrons, and the two across it 0.88 each on average. These counts move charge from anions to cations, so they compare only between sites with like neighbours, and to about 0.03 electron. In our tests such counts followed large changes of a gradient, but not always those of about 10%.", "At Mg1, Mg2, Mg3, In1 and In2, a coarser mesh of k-points may change the gradient by up to a quarter, or by 0.04 × 10²¹ V/m² where it is small.", "The remaining notes are on the crystal's structure and ground state.", "The crystal's relaxation moved far from the starting structure."]}, "run_times": {"this_property": ["r²SCAN single point with electric field gradients (10 atoms, 1,944 k-points): 13 s on 16 vCPUs (AMD EPYC).", "r²SCAN single point with electric field gradients (10 atoms, 800 k-points): 34 s on 4 vCPUs (AMD EPYC).", "r²SCAN single point (10 atoms, 484 k-points): 23 s on 4 vCPUs (AMD EPYC).", "Together these used 7.3 vCPU-minutes."]}}